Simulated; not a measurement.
{"formula": "Rb2Cu2ThSe4", "space_group": "C2/m", "property": "refractive index and optical absorption", "method": {"name": "r²SCAN+rVV10 by independent particles, moved to HSE06's gap, without excitons, local fields, phonons or spin–orbit coupling", "program": "dft", "known_error": "In our tests on 54 crystals with direct gaps over 1.2 eV, it missed the refractive index measured below the gap by 3% on average, while Abbe numbers were about a quarter too high, and absorption near the edge was often only half the measured."}, "notes": ["The onsets share the error of HSE06's gap. In our tests on 80 compounds of Cu or Ag, HSE06 missed the measured gap by 0.35 eV on average, and was usually too narrow.", "The remaining notes are on the crystal's structure and ground state.", "r²SCAN+rVV10 puts Cu's and Ag's filled d levels too high, so such a compound's gap is typically 0.6 to 1.1 eV too narrow, and can close."], "caution": "Some of these results are doubtful; see the notes after them.", "values": {"refractive_index_at_long_wavelengths": 2.45, "electronic_permittivity": 5.99, "refractive_index_at_589_nm": 2.69, "refractive_index_at_589_nm_by_polarisation": {"perpendicular to the ab plane": 2.51, "along b": 2.71, "along a": 2.85}, "birefringence_at_long_wavelengths": 0.228, "birefringence_at_589_nm": 0.344, "abbe_number": null, "onset_of_direct_absorption_at_1_per_μm_eV": 2.17, "onset_above_band_gap_eV": 0.57, "onset_of_direct_absorption_at_10_per_μm_eV": 3.16, "direct_absorption_at_589_nm_per_μm": 0.79, "efficiency_of_an_ideal_solar_cell_0.5_μm_thick_by_direct_absorption_percent": 15.4}, "structure": {"cell": {"a": 15.104, "b": 4.166, "c": 8.058, "beta": 109.21}, "sites": [["Rb", "4i", 0.1381, 0, 0.5627], ["Cu", "4i", 0.3206, 0, 0.012], ["Th", "2a", 0, 0, 0], ["Se", "4i", 0.2015, 0, 0.1697], ["Se", "4i", 0.4777, 0, 0.2373]], "relaxed_in": "r²SCAN+rVV10", "starting_structure": "a calculated one from the Alexandria database"}, "ground_state": {"method": "r²SCAN+rVV10", "program": "dft", "energy_above_hull_meV_per_atom": 0, "magnetic_order": "none"}, "notes_on_the_results": {"notes": ["Every transition is moved up by 0.57 eV, which makes the least direct gap 1.60 eV, as in HSE06. That is also its band gap.", "The transition across r²SCAN+rVV10's least direct gap, at Γ, is weak: its Kane energy 2|p|²/m is 0.06 eV, as a mean over polarisations. The first transition at that point whose mean Kane energy is 1 eV or more lies 0.88 eV higher.", "Direct absorption that is under 1 per μm, but can still matter in a thick piece, begins at the least direct gap of 1.60 eV.", "Some polarisation reaches 1 per μm at 2.03 eV, and at 2.48 eV all of them do, a spread of 0.45 eV. The first polarisation lies nearly perpendicular to the bc plane and the last along b, 90° apart.", "Up to 9 eV, the mean ε₂, smoothed by 0.1 eV, has peaks of 6.7 at 4.0 eV, 7.1 at 6.5 eV and 7.1 at 7.5 eV.", "Light of 589 nm lies above the direct gap, so the index there is the real part of a complex one, which we haven't tested and which can change fast with the wavelength. The mean index rises by 0.2060 from 656 to 486 nm, for an Abbe number of 8.2, which doesn't count, since the crystal absorbs at or near those wavelengths.", "Sunlight (AM1.5G) offers 25.6 mA/cm² above the band gap of 1.60 eV, of which a film 500 nm thick on a mirror, with no reflection at its front, absorbs 13.1. With only the radiative loss of a perfect absorber with that gap, a film's efficiency would be 15.4%."]}, "run_times": {"this_property": ["HSE06 single point with band energies (9 atoms, 80 k-points, bands at 5 k-points): 18 s on 16 vCPUs (AMD EPYC).", "r²SCAN+rVV10 single point with independent-particle optics (9 atoms, 80 k-points, 122 bands, k·p interpolation between the k-points): 98 s on 4 vCPUs (Intel Xeon).", "r²SCAN+rVV10 single point with independent-particle optics (9 atoms, 80 k-points, 1 k-point for the optics, 27 empty bands): 50 s on 4 vCPUs (Intel Xeon).", "Together these used 15 vCPU-minutes."]}}